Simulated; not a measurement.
{"formula": "Ca3Ir2Zn", "space_group": "R-3c", "property": "electric field gradients and quadrupole couplings", "method": {"name": "r²SCAN", "program": "dft", "known_error": "These runs use's own PAW data, which differ from the ground state's."}, "notes": ["The gradients are for atoms at rest. Vzz is the tensor's principal value of largest size. A coupling is the size of eQVzz/h, for the isotope's tabulated quadrupole moment Q (Stone, IAEA, INDC(NDS)-0833, 2021).", "Spin–orbit coupling is left out, which can move the gradients at and beside Ir. In our tests it moved some heavy elements' by next to nothing, and Bi's in Bi₂Se₃ by over half."], "caution": "Some of these results are doubtful; see the notes after them.", "structure": {"cell": {"a": 8.249, "c": 14.753}, "sites": [["Ca", "18e", 0.3223, 0, 0.25], ["Ir", "12c", 0, 0, 0.1644], ["Zn", "6b", 0, 0, 0]], "relaxed_in": "r²SCAN", "starting_structure": "a calculated one from the Alexandria database"}, "values": {"sites": {"Ca": {"Vzz_1e21_V_per_m2": 3.16, "asymmetry": 0.17, "isotope": "43Ca", "quadrupole_coupling_size_MHz": 3.12, "highest_NQR_line_MHz": 0.666}, "Ir": {"Vzz_1e21_V_per_m2": -20.0, "asymmetry": 0.0, "Vzz_axis": "along c (along its bonds to Ir and Zn)", "isotope": "191Ir", "quadrupole_coupling_size_MHz": 395, "highest_NQR_line_MHz": 197}, "Zn": {"Vzz_1e21_V_per_m2": -10.7, "asymmetry": 0.0, "isotope": "67Zn", "quadrupole_coupling_size_MHz": 31.7, "highest_NQR_line_MHz": 9.51}}}, "ground_state": {"method": "r²SCAN", "program": "dft", "energy_above_hull_meV_per_atom": 91, "magnetic_order": "none"}, "notes_on_the_results": {"notes": ["By Löwdin's projections in the DFT code, Ir's d orbitals hold 8.40 electrons, and dxy + dx²−y² − (dxz + dyz)/2 − dz² is +0.26, with z along the axis of Vzz. These counts move charge from anions to cations, so they compare only between sites with like neighbours, and to about 0.03 electron. A positive imbalance makes Vzz more positive, but uneven p orbitals, which aren't counted, often outweigh it.", "The gradient at Ir is less sure than the known error says.", "At Ca and Zn, a coarser mesh of k-points may change the gradient by up to a quarter, or by 0.04 × 10²¹ V/m² where it is small."]}, "run_times": {"this_property": ["r²SCAN single point with electric field gradients (12 atoms, 640 k-points): 1.9 min on 4 vCPUs (Intel Xeon).", "r²SCAN single point with electric field gradients on a coarser k-mesh as a check (12 atoms, 400 k-points): 38 s on 4 vCPUs (Intel Xeon).", "r²SCAN single point (12 atoms, 400 k-points): 63 s on 4 vCPUs (Intel Xeon).", "Together these used 14 vCPU-minutes."]}}